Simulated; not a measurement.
{"formula": "Y4N2Te2Se", "space_group": "C2/m", "property": "phonon spectrum", "method": {"name": "harmonic phonons by finite displacements in r²SCAN", "program": "Our DFT code for the forces and phonopy 4.13 for the interpolation, with our own scripts for the force constants and sums", "known_error": "In our tests of r²SCAN, 11 of 136 crystals with a measured structure had an imaginary mode, and in 7 crystals whose lowest mode was at 20i to 73i cm⁻¹, VASP's lay within 9 cm⁻¹ of it."}, "notes": ["The force constants are from frozen waves at 6 distinct wavevectors, on a superlattice that is at least 8 Å across.", "The LO–TO splitting is from Born charges and ε∞ found by perturbation theory in our DFT code with r²SCAN.", "The optical frequencies at Γ are without the shift of the longitudinal modes.", "The zone's boundary is listed only where a wave doubles the cell.", "The dispersion's lines are in the reciprocal axes of the conventional cell, and run from Γ up to the wave that doubles the primitive cell. A point with * is interpolated, which is least sure for the lowest branches, and can make a real mode imaginary. At ζ = 0 the longitudinal modes have their shift for that direction. On a superlattice under 10 Å across, a low mode with * can be off by half or more, as one was in our test of HfVGe.", "A negative frequency is an imaginary one.", "Wavevectors q are in the reciprocal axes of the conventional cell.", "The values leave out spin–orbit coupling."], "caution": "Some of these results are doubtful; see the notes after them.", "values": {"has_imaginary_modes": true, "most_imaginary_frequency_cm-1": -21, "most_imaginary_at": "q = (0, 0, 1/2)", "highest_frequency_cm-1": 652, "optical_frequencies_at_gamma_cm-1": [50, 51, 66, 82, 94, 97, 109, 121, 122, 125, 137, 149, 153, 176, 182, 206, 228, 231, 387, 419, 446, 459, 567, 641], "highest_longitudinal_frequency_at_gamma_cm-1": 652, "frequencies_at_zone_boundary_cm-1": {"q = (0, 0, 1/2)": [-21, 28, 48, 53, 54, 67, 87, 96, 103, 108, 115, 118, 124, 142, 149, 153, 175, 194, 210, 216, 241, 386, 421, 445, 462, 622, 648], "q = (1/2, 1/2, 0)": [17, 74, 83, 89, 90, 101, 102, 109, 113, 124, 126, 137, 145, 146, 154, 169, 188, 192, 204, 232, 234, 385, 394, 485, 502, 595, 600], "q = (1, 0, 1/2)": [23, 50, 54, 62, 68, 76, 79, 87, 90, 101, 105, 124, 131, 133, 152, 170, 175, 186, 201, 229, 242, 391, 415, 443, 511, 581, 642], "q = (1, 0, 0)": [34, 39, 44, 50, 67, 75, 76, 91, 103, 110, 119, 123, 128, 149, 151, 156, 176, 182, 204, 222, 228, 390, 412, 443, 496, 629, 651], "q = (1/2, 1/2, 1/2)": [37, 59, 80, 85, 91, 97, 101, 111, 117, 123, 129, 137, 142, 148, 163, 166, 187, 193, 193, 237, 239, 386, 394, 486, 492, 590, 596]}, "dispersion_cm-1": {"(ζ, 0, 0)": {"ζ = 0": [0, 0, 0, 51, 66, 68, 82, 94, 106, 109, 121, 125, 129, 138, 149, 153, 176, 197, 206, 229, 231, 387, 419, 446, 476, 634, 641], "ζ = 1/2*": [21, 25, 36, 50, 69, 72, 75, 93, 101, 111, 122, 125, 127, 145, 150, 152, 176, 194, 200, 227, 230, 388, 415, 444, 486, 631, 647], "ζ = 1": [34, 39, 44, 50, 67, 75, 76, 91, 103, 110, 119, 123, 128, 149, 151, 156, 176, 182, 204, 222, 228, 390, 412, 443, 496, 629, 651]}, "(0, ζ, 0)": {"ζ = 0": [0, 0, 0, 50, 51, 82, 88, 94, 97, 110, 121, 122, 125, 137, 149, 153, 182, 195, 206, 228, 231, 419, 446, 459, 461, 567, 641], "ζ = 1/12*": [-6, 21, 35, 52, 58, 82, 88, 97, 99, 111, 120, 123, 127, 137, 147, 159, 182, 196, 204, 226, 230, 414, 434, 466, 472, 565, 638], "ζ = 1/2*": [16, 74, 85, 85, 93, 97, 101, 111, 114, 125, 126, 133, 146, 146, 160, 164, 188, 192, 204, 233, 233, 388, 390, 490, 498, 597, 598], "ζ = 1": [34, 39, 44, 50, 67, 75, 76, 91, 103, 110, 119, 123, 128, 149, 151, 156, 176, 182, 204, 222, 228, 390, 412, 443, 496, 629, 651]}, "(0, 0, ζ)": {"ζ = 0": [0, 0, 0, 51, 58, 66, 82, 94, 106, 109, 121, 124, 125, 148, 149, 153, 176, 192, 206, 231, 231, 387, 419, 446, 466, 621, 641], "ζ = 1/4*": [-13, 18, 48, 51, 56, 67, 70, 93, 108, 110, 117, 122, 126, 142, 153, 153, 175, 191, 206, 225, 237, 387, 420, 445, 464, 621, 645], "ζ = 1/2": [-21, 28, 48, 53, 54, 67, 87, 96, 103, 108, 115, 118, 124, 142, 149, 153, 175, 194, 210, 216, 241, 386, 421, 445, 462, 622, 648]}}, "density_of_states": {"bin_width_cm-1": 40, "percent_of_modes": [4, 12, 21, 18, 14, 9, 0, 0, 0, 4, 4, 2, 5, 0, 3, 3, 1], "percent_imaginary": 0.1}, "mean_frequency_cm-1": null, "zero_point_energy_meV_per_atom": null, "vibrational_entropy_J_per_K_mol_atoms": null, "isochoric_heat_capacity_J_per_K_mol_atoms": null}, "structure": {"cell": {"a": 15.64, "b": 4.013, "c": 7.263, "beta": 106.5}, "sites": [["Y", "4i", 0.2104, 0, 0.1482], ["Y", "4i", 0.446, 0, 0.2262], ["N", "4i", 0.3233, 0, 0.0119], ["Te", "4i", 0.1344, 0, 0.5374], ["Se", "2a", 0, 0, 0]], "relaxed_in": "r²SCAN", "starting_structure": "a calculated one from the Alexandria database"}, "ground_state": {"method": "r²SCAN", "program": "our DFT code", "energy_above_hull_meV_per_atom": 48, "magnetic_order": "none"}, "notes_on_the_results": {"notes": ["There are imaginary modes at 1 of the 6 wavevectors that were calculated. The lowest calculated mode is 21i cm⁻¹ at q = (0, 0, 1/2). It has 42% of its kinetic energy on Te, 42% on Y and 12% on Se, and moves the atoms mostly along b. So the crystal would probably distort at 0 K, unless zero-point motion prevents it. Heat can make such a structure stable, which harmonic phonons can't show.", "The sums over the modes don't count as values, since they need every mode to be real. With every imaginary mode taken as a real one of the same size, the sums over the zone give a mean frequency of 210 cm⁻¹, a zero-point energy of 39.0 meV per atom, and at 298 K an entropy of 33.5 and a heat capacity of 22.2 J/(K·mol of atoms). The lowest gap in the spectrum runs from 242 to 384 cm⁻¹.", "The remaining notes are on the crystal's structure and ground state.", "Without spin–orbit coupling, a narrow gap in r²SCAN of a compound of Sb, Te, Hg or Tl can be too wide as well as too narrow."]}, "run_times": {"this_property": ["Our DFT code, r²SCAN single point (9 atoms, 288 k-points): 33 s on 4 vCPUs (AMD EPYC).", "Our DFT code, r²SCAN single point, 82 runs: from 11 s (9 atoms, 288 k-points) to 60 s (18 atoms, 144 k-points) on 16 vCPUs, summing to 40 min.", "Our DFT code, r²SCAN DFPT permittivity and Born charges with their ground state (9 atoms, 200 k-points, further k-points of its own for the field's response): 68 s on 16 vCPUs (AMD EPYC).", "phonopy, phonon spectrum and thermal properties from given force constants (9 atoms): 3 s on 4 vCPUs (AMD EPYC).", "phonopy, phonon density of states from given force constants (9 atoms): 2 s on 4 vCPUs (AMD EPYC).", "phonopy, phonon dispersion from given force constants (9 atoms): 1 s on 4 vCPUs (AMD EPYC).", "Together these used 11 vCPU-hours."]}}